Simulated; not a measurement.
{"property": "binding of a point defect to a dislocation", "host": "SiC", "host_structure": "zinc-blende", "dislocation": "Lomer edge dislocation", "burgers_vector": "1/2⟨110⟩, 3.08 Å long", "line": "⟨110⟩", "glide_plane": "{001}", "core": "Si core", "form": "5/7 ring (rings as seen along the line)", "defect": "As in place of Si", "series": ["Substitutes for Si, and its vacancy, at the Lomer edge dislocation (Si core) in 3C-SiC, by defect", "As in place of Si at the dislocations of 3C-SiC, by dislocation"], "definition": "The defect's energy in the perfect crystal less that at its best place found at the core, each over the same cell without it, so that a positive value means attraction. The defect is defined by the atoms added and removed, and may take any shape. The main value has the Fermi level at the middle of each method's own gap, and on each side the charge that HSE06 makes stable there, among those found. The cores' own bands keep their filling.", "cell": "A periodic cell of 560 atoms, 12.3 Å long along the line, has two straight dislocations of opposite sign. Each lies 15 Å from the nearest other, and the cell was strained to cancel its mean stress, except along the line. The two cores are chemically unlike. One dislocation takes the defect.", "method": "Plane-wave PAW DFT in our DFT code, at 0 K, with no vibrations or spin–orbit coupling. Every run has a cutoff of 330 eV (the middle of its fade, and below the program's default for many elements) and Gaussian smearing of 0.01 eV. r²SCAN relaxed the structures, at its own lattice. The values in HSE06 and a dielectric-dependent r²SCAN hybrid (15.3% exact exchange, which is 1/ε∞ in r²SCAN) are single points on those. Each supercell's energy follows our DFT code's search for lower electronic states, magnetic ones included. The reference is a perfect supercell of 576 atoms with the same length along the line. Forces are under 0.02 eV/Å, at the k-point (¼, ¼, ¼). Charged cells have Kumagai and Oba's correction, with r²SCAN's static permittivity (a mean of 9.8), and the two cells are aligned by the potential at the atoms farthest from the cores. A charge counts only where our own test finds its carriers bound to the defect, and not spread through the cell or along a core. A carrier that only a hybrid's own relaxation would trap is missed.", "search": "At the core the learned potential PET-MAD made 53 relaxations, from unlike sites and from random leaps. At each charge of the main search another learned potential relaxed 30 starts. DFT relaxed 11 structures: the lowest of those and some sites picked for their strain or bonding, and at other charges its own lowest and some with a bond opened. The perfect crystal was searched likewise, with 3 in DFT.", "known_errors": "This kind of calculation missed its small check against measurements. In Si, r²SCAN binds neutral O 44% and neutral B 90% more strongly than measured, and neutral Au 53% more weakly, though measurements average over sites. A weaker check of sites, mostly against images of nitride alloys, passed with 9 of 10: in eight cases in GaN, AlN and diamond (four from one experiment) r²SCAN puts the solute on the observed side of the core, as its size alone would, and in GaN it picks the dislocation that gathers more Al, but not the one that gathers more Mg. Binding energies in other hosts, and the charge levels, are unchecked. In 15 repeats, a cell with 1.8 times the atoms changed r²SCAN's binding by 0.025 eV (3%) on average, and by up to 0.08 eV (20%) for a charged dopant in GaAs. In 5, a longer line changed it by 0.016 eV (1%) on average. In 29 random cases, two searches from different seeds, one twice as wide and neither with exchanges of atoms, gave main values within 0.05 eV in 25. For a vacancy and an interstitial in SiC they differed by 0.6 and 0.7 eV (19 and 66%). In 6 cases the energy at some charge differed by over 0.1 eV, so the other charges and the levels are less sure. On 67 bindings in 14 semiconductors, r²SCAN in VASP differed by 0.024 eV (2%) on average, and at most by 0.18 eV (43%), for Cu in InP. That leaves out five in which VASP ended in another spin state, and those in which it gave no value. In 58 tests of r²SCAN, PBEsol and RPBE on small cells, these settings gave forces within 0.5% of those at 600 eV with the default cores.", "doubts": ["Some of these results are doubtful; see the notes after them."], "charge": {"at_the_core": 1, "in_the_perfect_crystal": 1}, "binding_energy_eV": {"r²SCAN": 0.78, "HSE06": 0.73, "dielectric-dependent r²SCAN hybrid": 0.79}, "agreement": "All find attraction. They span 0.06 eV, or 8% of their mean size.", "by_charge": {"+1": {"r²SCAN at the core": "3 C + 1 Si at 1.87–2.34 Å, 0.0 μB", "r²SCAN in the perfect crystal": "4 C at 1.93 Å, 0.0 μB", "binding_eV": {"r²SCAN": 0.78, "HSE06": 0.73}}, "0": {"r²SCAN at the core": "3 C at 1.96–1.97 Å, 1.0 μB, but not stable while the clean core is neutral, so the core itself may hold these carriers", "r²SCAN in the perfect crystal": "leaves electrons in a band"}, "−1": {"r²SCAN at the core": "leaves electrons in a band", "r²SCAN in the perfect crystal": "leaves electrons in a band"}}, "charge_levels": {"about": "Transitions between the charges that count, in eV above the perfect crystal's valence edge, so with no shallow, hydrogen-like ones. HSE06 has only the charges that r²SCAN makes stable in or near its gap, at the core or in the crystal. The core's are given only within the window in which the clean core stays neutral, as judged by the clean array's bands and by opening a bond to trap two carriers.", "r²SCAN": {"crystal's_gap": 1.72, "in_the_perfect_crystal": "none found", "window": [0.34, 1.66], "at_the_core": "none found", "binding_eV_with_the_Fermi_level_at_the_window's_ends": [0.78, 0.78]}, "HSE06": {"crystal's_gap": 2.23, "in_the_perfect_crystal": "none found", "window": [0.34, 2.18], "at_the_core": "none found", "binding_eV_with_the_Fermi_level_at_the_window's_ends": [0.73, 0.73]}}, "by_place": {"about": "r²SCAN's binding at each unlike place that it relaxed, with the charge +1 there and in the perfect crystal. ", "columns": ["x from the core's middle (Å)", "y", "the clean site's volume (% over the crystal's)", "nearest atoms", "binding (eV)"], "rows": [[-1.1, -2.2, 13.5, "3 C + 1 Si at 1.87–2.34 Å", 0.78], [0.0, 2.4, 12.6, "4 C at 1.98–2.05 Å", 0.43], [-1.9, 0.3, 14.5, "4 C at 1.95–2.29 Å", 0.29], [-3.3, 2.6, 5.4, "4 C at 1.94–2.02 Å", 0.22], [-7.8, 4.9, 0.0, "4 C at 1.90–1.95 Å", 0.02, "between the dislocations"], [0.0, -4.4, -11.1, "4 C at 1.85–1.88 Å", -0.12]]}, "structures_in_r²SCAN": {"about": "Of the main states. Atoms are given in Å from the guest, with z along the line, and at the core y normal to {001}. The crystal's nearest neighbours are 1.89 Å apart. A Löwdin charge depends on its basis, and suits only a comparison of the two places.", "clean_core": {"period_ang": 3.08, "in_6.16_ang_of_line": {"rings_of_3_4_5_or_7_atoms": {"5": 4, "7": 4}, "atoms_without_their_four_usual_neighbours": {"Si bonded to 3 C and 1 Si": 4}}, "shortest_and_longest_bonds_ang": {"Si–C": [1.8, 2.18], "Si–Si": [2.3, 2.3]}, "least_and_greatest_bond_angle_deg": [97, 129]}, "at_the_core": {"ang_from_the_core's_middle": 2.4, "side": "the extra half-plane's (compressed)", "clean_site's_Voronoi_volume_percent_over_the_crystal's": 13.5, "clean_site's_neighbours": {"C": 3, "Si": 1}, "electron's_potential_energy_at_the_clean_site_over_the_far_atoms'_eV": 0.55, "nearest_atoms": "3 C + 1 Si at 1.87–2.34 Å", "ang_off_its_site": 0.06, "host_atoms_that_moved_over_0.3_bonds": 0, "Lowdin_charge_e": 0.86, "moment_added_to_the_cell_muB": 0.0, "charge_correction_eV": 0.09, "atoms": ["As 0.00 0.00 0.00", "C -1.22 1.42 0.00", "C -0.32 -1.05 1.56", "C -0.32 -1.05 -1.56", "Si 2.34 -0.07 0.00", "Si 1.11 -2.19 -1.55", "Si 1.11 -2.19 1.55", "Si -2.95 0.33 0.00", "Si -0.85 2.48 1.56", "Si -0.85 2.48 -1.56", "Si -0.05 -0.01 3.11", "Si -0.05 -0.01 -3.11", "C 2.51 -1.04 1.54", "C 2.51 -1.04 -1.54", "Si -1.86 -2.01 -1.54", "Si -1.86 -2.01 1.54", "C 1.09 -3.17 0.00"]}, "in_the_perfect_crystal": {"nearest_atoms": "4 C at 1.93 Å", "ang_off_its_site": 0.0, "host_atoms_that_moved_over_0.3_bonds": 0, "Lowdin_charge_e": 1.17, "moment_added_to_the_cell_muB": 0.0, "charge_correction_eV": 0.09, "atoms": ["As 0.00 0.00 0.00", "C -1.82 -0.64 0.00", "C 0.91 -0.64 1.57", "C 0.91 -0.64 -1.57", "C 0.00 1.93 0.00", "Si -0.01 0.01 3.11", "Si -0.01 0.01 -3.11", "Si -2.69 0.01 1.56", "Si 2.70 0.01 -1.55", "Si -2.69 0.01 -1.56", "Si -0.90 2.53 -1.56", "Si 0.89 -2.55 1.55", "Si 2.70 0.01 1.55", "Si -0.90 2.53 1.56", "Si 0.89 -2.55 -1.55", "Si -1.79 -2.55 0.00", "Si 1.81 2.53 0.00"]}}, "notes_on_the_results": {"doubts": ["So whatever happens over about 5 Å from a core may owe more to the cell than to a lone dislocation."]}, "run_times": ["r²SCAN relaxation of the host alone in the dipole's cell, with a search for lower electronic states, in our DFT code (560 atoms): 261 s on 16 vCPUs (AMD EPYC).", "a search of a defect's sites and shapes, with the learned potential PET-MAD, 2 runs (560 to 576 atoms): 193 to 285 s each on 16 vCPUs (AMD EPYC).", "r²SCAN relaxation of the defect in the dipole's cell, with a search for lower electronic states, in our DFT code, 11 runs (560 atoms): 18 to 73 s each on one H100.", "relaxations with a learned potential, and not DFT, 6 runs (560 to 576 atoms): 3 to 6 s each on one shared H100.", "HSE06 single point of the defect in the dipole's cell, with a search for lower electronic states, in our DFT code, 2 runs (560 atoms): 34 s each on one H100.", "HSE06 single point of the host alone in the dipole's cell, with a search for lower electronic states, in our DFT code (560 atoms): 32 s on one H100.", "r²SCAN relaxation of carriers that the clean core traps, in the dipole's cell, with a search for lower electronic states, in our DFT code, 2 runs (560 atoms): 277 to 365 s each on 16 vCPUs (AMD EPYC).", "dielectric-dependent r²SCAN hybrid single point of the defect in the dipole's cell, with a search for lower electronic states, in our DFT code (560 atoms): 43 s on one H100.", "dielectric-dependent r²SCAN hybrid single point of the host alone in the dipole's cell, with a search for lower electronic states, in our DFT code (560 atoms): 39 s on one H200.", "r²SCAN relaxation of the host alone in the perfect supercell, with a search for lower electronic states, in our DFT code (576 atoms): 245 s on 16 vCPUs (AMD EPYC).", "r²SCAN relaxation of the defect in the perfect supercell, with a search for lower electronic states, in our DFT code, 3 runs (576 atoms): 19 to 37 s each on one H100.", "HSE06 single point of the defect in the perfect supercell, with a search for lower electronic states, in our DFT code (576 atoms): 34 s on one H100.", "HSE06 single point of the host alone in the perfect supercell, with a search for lower electronic states, in our DFT code (576 atoms): 29 s on one H200.", "dielectric-dependent r²SCAN hybrid single point of the defect in the perfect supercell, with a search for lower electronic states, in our DFT code (576 atoms): 42 s on one H100.", "dielectric-dependent r²SCAN hybrid single point of the host alone in the perfect supercell, with a search for lower electronic states, in our DFT code (576 atoms): 36 s on one H200."]}